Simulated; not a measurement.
{"formula": "C", "crystal": "diamond", "space_group": "Fd-3m", "property": "how much a point defect lowers the lattice thermal conductivity", "of": {"defect": "Mg on C's site", "site": "8a (0.125, 0.125, 0.125)", "charge": -1, "unpaired_electrons": 1, "masses_amu": {"Mg": 24.3, "C": 12.0}, "1e20_per_cm3_as_percent_of_the_atoms": 0.056}, "method": {"programs": "VASP 6.6.1, with our own scripts for the relaxations and force constants", "steps": ["The defect's spin and starting structure were taken from a separate search of ours in VASP, among several structures. By that search's energies in r²SCAN, set against HSE06's band edges, this is its stable charge for Fermi levels from 2.25 to 3.14 eV above the valence-band top, in a gap of 5.3 eV.", "The aim was to relax it in r²SCAN in supercells of 64 and 216 sites, and in HSE06 and PBEsol in 64, in a uniform background charge, and to take its force constants from moving the nearby atoms by ±0.02 Å, for its scattering of phonons. The runs have a cutoff of 420 eV and one k-point, away from Γ, but for r²SCAN's relaxation in the small supercell, which has 4 symmetric ones."], "sites_in_the_supercells": {"small": 64, "large": 216}}, "no_result": "Relaxed in r²SCAN, in the small supercell with 4 symmetric k-points, its highest filled level reaches the lowest empty one of that spin. Its vibrations would then mix those levels, which force constants don't describe.", "structure": {"host": {"cell_in_Å": {"r²SCAN": {"a": 3.561}, "HSE06": {"a": 3.543}, "PBEsol": {"a": 3.555}}, "sites_in_r²SCAN": [["C", "8a", 0.125, 0.125, 0.125]], "origin_choice": 2, "starting_structure": "a measured one from the Crystallography Open Database"}}, "notes": ["VASP prints its BRMIX warning once in a charged cell's first, rough run, since that starts from neutral atoms' density. That one is harmless."], "run_times": ["r²SCAN relaxation in VASP, 2 runs (64 atoms): 1,006 to 1,545 s each on 32 vCPUs (Intel Xeon)."]}